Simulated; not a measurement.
{"formula": "Na3Tl3VI8", "space_group": "R-3m", "property": "Bader charges", "method": {"name": "r²SCAN+U+rVV10 (U = 1 eV on V), with Bader's analysis of the density", "program": "our DFT code", "known_error": "In our tests on over 100 crystals, our DFT code's and VASP's mean charges of an element differed by 0.01 e in the median, and by about 0.3 e at most, in perchlorates, where our DFT code's match a calculation with all the electrons."}, "notes": ["A Bader charge is not an oxidation state: in a salt it's usually smaller, and in an alloy it also counts how the atoms share the space.", "Our own script averages the atoms' charges, and gives any maximum of the density on a bond between two like atoms of a non-metal or metalloid to those atoms.", "The values leave out spin–orbit coupling.", "The remaining notes are on the crystal's structure and ground state.", "In our tests on five chlorides and bromides, the gap in r²SCAN with a U was up to 1.5 eV too narrow.", "With spin–orbit coupling a gap in r²SCAN+U+rVV10 is usually too narrow, so it needn't be nearer the real one than the gap without.", "r²SCAN+U+rVV10 can choose the wrong magnetic order, or give one to a crystal that really has none."], "caution": "The crystal's structure or ground state is in some doubt; see the notes after the results.", "structure": {"cell": {"a": 9.076, "c": 24.224}, "sites": [["Na", "9d", 0.5, 0, 0.5], ["Tl", "9e", 0.5, 0, 0], ["V", "3b", 0, 0, 0.5], ["I", "6c", 0, 0, 0.2405], ["I", "18h", 0.1534, 0.8466, 0.5683]], "relaxed_in": "r²SCAN+U+rVV10 (U = 1 eV on V)", "starting_structure": "a calculated one from the Alexandria database"}, "values": {"mean_charges_e": {"Na": 0.86, "Tl": 0.6, "V": 1.25, "I": -0.7}, "mean_basin_volumes_Å3": {"Na": 10.2, "Tl": 33.6, "V": 14.1, "I": 50.5}}, "ground_state": {"method": "r²SCAN+U+rVV10", "program": "our DFT code", "energy_above_hull_meV_per_atom": 42, "magnetic_order": "antiferromagnetic", "kind_of_order_is_decided_in_this_method": false}, "notes_on_the_results": {"notes": ["The basins leave out 5% of the cell, where the density is under 0.001 electrons per bohr³.", "The remaining notes are on the crystal's structure and ground state.", "The magnetic order is undecided, since the lowest states are too close to rank with confidence. The spins lie 9.1 Å or more apart and hardly couple, so they would be paramagnetic at all but the lowest temperatures.", "The gap depends on the order: in r²SCAN+U+rVV10 and on the same k-points, another state, with a net moment of 3.0 μB per formula unit, has a gap that is 0.10 eV narrower.", "The ground state's band edges weren't searched for again with spin–orbit coupling, so its gap with that may be too wide."]}, "run_times": {"this_property": ["Our DFT code, r²SCAN+U+rVV10 single point with Bader charges (30 atoms, 32 k-points, spin-polarised): 3.0 min on 16 vCPUs (Intel Xeon)."]}}